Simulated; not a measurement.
{"formula": "Ca3MgS4", "space_group": "P4/mmm", "property": "large polarons", "method": {"name": "r²SCAN, by Fröhlich's model and Feynman's solution of it, from the band masses, the Born charges and the vibrations at Γ", "program": "dft", "known_error": "In our tests on six simple semiconductors and halides, the electrons' coupling lay within 20% of the value that follows from measurements in five (listed by Devreese, arXiv:cond-mat/0004497) and was half of it in CuCl (whose measured phonon we took from memory), and holes, edges of d or f bands and compounds of Pb, Bi or Po weren't tested."}, "notes": ["Masses are in electron masses, at the polar phonons' energy from each band edge, and α is the Fröhlich coupling. The model leaves out short-range forces, which can trap a carrier whatever its α.", "The remaining notes are on the crystal's structure and ground state.", "The gap in r²SCAN is typically 20 to 30% too narrow, by our tests."], "structure": {"cell": {"a": 3.965, "c": 11.123}, "sites": [["Ca", "1a", 0, 0, 0], ["Ca", "2h", 0.5, 0.5, 0.2559], ["Mg", "1b", 0, 0, 0.5], ["S", "1c", 0.5, 0.5, 0], ["S", "1d", 0.5, 0.5, 0.5], ["S", "2g", 0, 0, 0.2608]], "relaxed_in": "r²SCAN", "starting_structure": "a calculated one from the Alexandria database"}, "values": {"electron_frohlich_coupling": 3.09, "electron_polaron_binding_meV": 94, "electron_polaron_mass_m_e": 1.1, "hole_frohlich_coupling": 3.61, "hole_polaron_binding_meV": 110, "hole_polaron_mass_m_e": 2.0, "mean_longitudinal_polar_phonon_meV": 29}, "ground_state": {"method": "r²SCAN", "program": "dft", "energy_above_hull_meV_per_atom": 42, "magnetic_order": "none"}, "notes_on_the_results": {"notes": ["ε∞ is 4.73 and ε₀ is too large to be sure of, and 1/ε∞ − 1/ε₀, as a mean over directions, is 0.187. The longitudinal polar modes that screen most lie between 12 and 47 meV. One mean stands for them only roughly.", "Electrons, at Γ: the conductivity mass is 0.45, and α uses ⟨√m⟩² = 0.56. Summed over the polar modes, α is 3.09, and with a mean phonon of 29 meV the length √(ħ/2mω) is 15.2 Å. The polaron is bound by 94.5 meV, and its mass is 1.1. With the band's anisotropy, the coupling is taken to add to the polaron's mass as α = 3.94 would in a round band. By direction and band, the masses run from about 0.31 to 4.0 or more, so one mass stands for them only roughly.", "Holes, at Γ: the conductivity mass is 0.77, and α uses ⟨√m⟩² = 0.73, over 2 bands. Summed over the polar modes, α is 3.61, and with a mean phonon of 29 meV the length √(ħ/2mω) is 13.4 Å. The polaron is bound by 110 meV, and its mass is 2.0. With the band's anisotropy, the coupling is taken to add to the polaron's mass as α = 4.01 would in a round band. The bands' mixing, which is left out, would make the polaron heavier. By direction and band, the masses run from about 0.27 to 1.2 or more, so one mass stands for them only roughly."]}, "run_times": {"this_property": ["r²SCAN DFPT Γ-point phonons, permittivity and Born charges with their ground state (8 atoms, 100 k-points, further k-points of its own for the field's response): 35 s on 16 vCPUs (Intel Xeon).", "r²SCAN single point with band energies, 3 runs (8 atoms, 50 k-points): from 6 s (bands at 3 k-points) to 8 s (bands at 49 k-points) on 4 vCPUs (Intel Xeon), summing to 20 s.", "Together these used 11 vCPU-minutes."]}}